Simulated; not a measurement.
{"formula": "Na5SrBr7", "space_group": "Cmcm", "property": "electric field gradients and quadrupole couplings", "method": {"name": "r²SCAN+rVV10", "program": "dft", "known_error": "In our tests on 74 crystals, 83 quadrupole couplings of various elements lay typically 10% from the measured ones, and within 25% four times in five, though small ones can be far off."}, "notes": ["The gradients are for atoms at rest. Vzz is the tensor's principal value of largest size. A coupling is the size of eQVzz/h, for the isotope's tabulated quadrupole moment Q (Stone, IAEA, INDC(NDS)-0833, 2021). A site's number counts its element's sites in the structure's order.", "The remaining notes are on the crystal's structure and ground state.", "The gap of a halide in r²SCAN+rVV10 is typically 25 to 35% too narrow, by our tests."], "caution": "Some of these results are doubtful; see the notes after them.", "structure": {"cell": {"a": 4.184, "b": 13.714, "c": 24.598}, "sites": [["Na", "4a", 0, 0, 0], ["Na", "8f", 0, 0.2764, 0.0711], ["Na", "8f", 0, 0.4575, 0.6432], ["Sr", "4c", 0, 0.7955, 0.25], ["Br", "4c", 0, 0.4557, 0.25], ["Br", "8f", 0, 0.0932, 0.6117], ["Br", "8f", 0, 0.1868, 0.1765], ["Br", "8f", 0, 0.3643, 0.5362]], "relaxed_in": "r²SCAN+rVV10", "starting_structure": "a calculated one from the Alexandria database"}, "values": {"sites": {"Na1": {"Vzz_1e21_V_per_m2": 0.196, "asymmetry": 0.22, "isotope": "23Na", "quadrupole_coupling_size_MHz": 0.493, "highest_NQR_line_MHz": 0.248}, "Na2": {"Vzz_1e21_V_per_m2": -0.21, "asymmetry": 0.21, "isotope": "23Na", "quadrupole_coupling_size_MHz": 0.537, "highest_NQR_line_MHz": 0.271}, "Na3": {"Vzz_1e21_V_per_m2": -0.164, "asymmetry": 0.6, "isotope": "23Na", "quadrupole_coupling_size_MHz": 0.414, "highest_NQR_line_MHz": 0.219}, "Sr": {"Vzz_1e21_V_per_m2": 3.82, "asymmetry": 0.8, "isotope": "87Sr", "quadrupole_coupling_size_MHz": 28.2, "highest_NQR_line_MHz": 4.44}, "Br1": {"Vzz_1e21_V_per_m2": 3.83, "asymmetry": 0.28, "Vzz_axis": "along b", "isotope": "79Br", "quadrupole_coupling_size_MHz": 28.6, "highest_NQR_line_MHz": 14.5}, "Br2": {"Vzz_1e21_V_per_m2": 1.32, "asymmetry": 0.33, "Vzz_axis": "towards a neighbouring Na", "isotope": "79Br", "quadrupole_coupling_size_MHz": 9.83, "highest_NQR_line_MHz": 5.0}, "Br3": {"Vzz_1e21_V_per_m2": -8.31, "asymmetry": 0.11, "Vzz_axis": "at 16° to its shortest bond (to Na)", "isotope": "79Br", "quadrupole_coupling_size_MHz": 62.0, "highest_NQR_line_MHz": 31.1}, "Br4": {"Vzz_1e21_V_per_m2": -0.45, "asymmetry": 0.15, "Vzz_axis": "at 75° to its shortest bond (to Na)", "isotope": "79Br", "quadrupole_coupling_size_MHz": 3.34, "highest_NQR_line_MHz": 1.67}}}, "ground_state": {"method": "r²SCAN+rVV10", "program": "dft", "energy_above_hull_meV_per_atom": 9, "magnetic_order": "none"}, "notes_on_the_results": {"notes": ["By Löwdin's projections, Br1's p orbital along the axis of Vzz holds 1.83 electrons, and the two across it 1.86 each on average; Br2's p orbital along the axis of Vzz holds 1.90 electrons, and the two across it 1.91 each on average; Br3's p orbital along the axis of Vzz holds 1.90 electrons, and the two across it 1.84 each on average. These counts move charge from anions to cations, so they compare only between sites with like neighbours, and to about 0.03 electron. In our tests an imbalance of under 0.2 electron followed the gradient poorly.", "Where the asymmetry is near 1, Vzz's sign and axis say little.", "The remaining notes are on the crystal's structure and ground state.", "The crystal's relaxation began in space group C2/m with 26 atoms in the primitive cell, and ended within 0.03 Å of the higher symmetry of space group Cmcm."]}, "run_times": {"this_property": ["r²SCAN+rVV10 single point with electric field gradients (26 atoms, 54 k-points): 14 s on 16 vCPUs (AMD EPYC).", "r²SCAN+rVV10 single point (26 atoms, 54 k-points): 25 s on 16 vCPUs (Intel Xeon).", "Together these used 10 vCPU-minutes."]}}